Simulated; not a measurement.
{"formula": "MoB", "space_group": "Cmcm", "property": "Bader charges", "method": {"name": "r²SCAN, with Bader's analysis of the density", "program": "our DFT code", "known_error": "In our tests on over 100 crystals, our DFT code's and VASP's mean charges of an element differed by 0.01 e in the median, and by about 0.3 e at most, in perchlorates, where our DFT code's match a calculation with all the electrons."}, "notes": ["A Bader charge is not an oxidation state: in a salt it's usually smaller, and in an alloy it also counts how the atoms share the space.", "Our own script averages the atoms' charges, and gives any maximum of the density on a bond between two like atoms of a non-metal or metalloid to those atoms.", "Electrons between the atoms, as in an electride, count as an atom's unless the density has a maximum there.", "The remaining notes are on the crystal's structure and ground state.", "A real form can lie above another if it is made at high pressure or temperature. DFT can also misrank two forms, as r²SCAN puts rutile above anatase, and hcp Co above bcc."], "structure": {"cell": {"a": 3.147, "b": 8.493, "c": 3.083}, "sites": [["Mo", "4c", 0, 0.1444, 0.25], ["B", "4c", 0, 0.4402, 0.25]], "relaxed_in": "r²SCAN", "starting_structure": "a calculated one from the Materials Project"}, "values": {"mean_charges_e": {"Mo": 0.75, "B": -0.75}, "mean_basin_volumes_Å3": {"Mo": 12.6, "B": 8.1}}, "ground_state": {"method": "r²SCAN", "program": "our DFT code", "energy_above_hull_meV_per_atom": 12, "magnetic_order": "none"}, "notes_on_the_results": {"notes": ["The remaining notes are on the crystal's structure and ground state.", "The crystal lies 12 meV per atom above another structure of this formula, a measured one (COD 9008953) in space group I4_1/amd."]}, "run_times": {"this_property": ["Our DFT code, r²SCAN single point with Bader charges (4 atoms, 5,400 k-points): 8 s on 4 vCPUs (AMD EPYC)."]}}